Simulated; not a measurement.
{"formula": "LaNi3Zn2", "space_group": "P6/mmm", "property": "orbital make-up of the electronic states", "method": {"name": "r²SCAN, with Löwdin's projections of the states", "program": "our DFT code", "known_error": "In our tests on 61 crystals, our DFT code and VASP agreed within 0.05 eV on a centre and 1 point on a share nine times in ten, but another choice of orbitals often changes a share by 10 to 60% of itself, and typically moves a centre by 0.1 eV, or by 0.3 for an early metal's d and 0.7 for a metal's p."}, "notes": ["Our DFT code projects the states on free atoms' orbitals, made orthogonal by Löwdin's method, and our own script averages over energy, so counts and shares are approximate.", "A shell's centre is the mean energy of the middle 80% of its filled states, over all its element's atoms, and its marks are the means around their 10% and 90% points. Its count includes its share of the bonds, so a formally empty shell has one too.", "In our tests against measurement (in arXiv:1505.05245 and arXiv:2007.11150), r²SCAN put the d states of Zn and Cd 1.6 to 3.2 eV too high.", "Energies are from the Fermi level, and states are counted down to −12 eV, or −17 for La 5d and Zn 3d. A shell may have gaps between its marks, so its centre is a mean and needn't be a level. Weight in a distant band can pull a mark far out, and the centre too.", "Densities of states are of both spins, and are converged to about 5%, except beside narrow peaks and in dips. Those at the Fermi level are averaged over about 0.1 eV, so beside a steep edge they take in its tail.", "The rest of the states lies in shells that aren't named, such as most elements' outer s, or in no orbital, as between the atoms. Most metals' empty p shells aren't projected on, so their neighbours' counts and shares take in part of that weight.", "The d shell of La is wide enough to take in part of the neighbours' states, so its weight in the filled states and at the Fermi level can be too high.", "The f shell of La is empty in the free atom, so its count is mixed in from other states, and its weight in the filled states and at the Fermi level depends much on the projection."], "caution": "The crystal's structure or ground state is in some doubt; see the notes after the results.", "values": {"filled_shells": {"La 5d": {"electrons_per_atom": 2.6, "centre_eV": -2.82, "lower_mark_eV": -6.3, "upper_mark_eV": -0.6}, "La 4f": {"electrons_per_atom": 0.2, "centre_eV": -1.83, "lower_mark_eV": -4.6, "upper_mark_eV": -0.3}, "Ni 3d": {"electrons_per_atom": 9.0, "centre_eV": -1.78, "lower_mark_eV": -3.0, "upper_mark_eV": -0.9}, "Zn 3d": {"electrons_per_atom": 9.9, "centre_eV": -7.51, "lower_mark_eV": -7.7, "upper_mark_eV": -7.1}}, "states_at_the_fermi_level_per_eV_per_atom": 0.47, "mean_states_per_eV_per_atom_in_ranges_from_the_fermi_level": {"−1.5 to 0 eV": 1.29, "−0.3 to 0 eV": 0.44, "0 to 0.3 eV": 0.48, "0 to 1.5 eV": 0.62}, "shares_at_the_fermi_level_percent": {"Ni 3d": 42, "La 5d": 20, "La 4f": 4, "Zn 3d": 1, "the rest": 34}, "states_at_the_fermi_level_per_eV_per_atom_of_its_element": {"La 5d": 0.56, "La 4f": 0.1, "Ni 3d": 0.39, "Zn 3d": 0.013}}, "structure": {"cell": {"a": 5.237, "c": 3.846}, "sites": [["La", "1a", 0, 0, 0], ["Ni", "3g", 0.5, 0, 0.5], ["Zn", "2c", "1/3", "2/3", 0]], "relaxed_in": "r²SCAN", "starting_structure": "a calculated one from the Materials Project"}, "ground_state": {"method": "r²SCAN", "program": "our DFT code", "energy_above_hull_meV_per_atom": 30, "magnetic_order": "none"}, "repeats": [{"of": "the analysis of the shells", "report": ["Our own script projected VASP's r²SCAN states of our DFT code's structure on free atoms' orbitals, made orthogonal by Löwdin's method, so counts and shares are approximate.", "Filled states per atom, of the shells that this analysis covers, with their centre, and in brackets their mean energies around the 10% and the 90% mark: La 5d, 2.7 electrons at −2.82 eV (−6.24 to −0.56); La 4f, 0.2 electrons at −1.86 eV (−4.67 to −0.30); Ni 3d, 8.9 electrons at −1.77 eV (−2.94 to −0.88); Zn 3d, 9.9 electrons at −7.52 eV (−7.74 to −7.17).", "Energies are from the Fermi level, and states are counted down to −12 eV, or −17 for La 5d and Zn 3d. A shell may have gaps between its marks, and a little weight in a distant band can pull either one far out. The d shell of La is wide enough to take in part of its neighbours' states, so its count can be too high. The f shell of La is empty in the free atom, so what is counted in it is mixed in from other states, and depends much on the projection."]}, {"of": "the analysis of the Fermi level", "report": ["Our own script projected VASP's r²SCAN states of our DFT code's structure on free atoms' orbitals, made orthogonal by Löwdin's method, so counts and shares are approximate.", "States at the Fermi level, per eV and per atom of each element: La 5d 0.563, La 4f 0.107, Ni 3d 0.395 and Zn 3d 0.012. So the states there are 20% La 5d, 4% La 4f, 42% Ni 3d, 1% Zn 3d and 33% in other orbitals. The d shell of La is wide enough to take in part of its neighbours' states, so its share can be too high. The f shell of La is empty in the free atom, so its share depends much on the projection.", "All the states, of both spins, per eV and atom: 0.471 at the Fermi level. Below it they average 0.439 over 0.3 eV and 1.296 over 1.5 eV, and above it 0.484 and 0.619.", "Within 1.5 eV of the Fermi level, and averaged over about 0.1 eV, that density is highest (2.76) at −1.10 eV, and stays above half of that from −2.38 to −0.93 eV, which reaches beyond those 1.5 eV. It is lowest (0.42) at −0.15 eV."]}], "notes_on_the_results": {"notes": ["Within 1.5 eV of the Fermi level the density of states, per eV and atom and averaged over about 0.1 eV, is highest (2.78) at −1.10 eV. It stays above half of that from −2.38 to −0.93 eV, which reaches beyond those 1.5 eV. Within 1.5 eV of the Fermi level it is lowest (0.42) at −0.15 eV.", "The remaining notes are on the crystal's structure and ground state.", "The crystal lies 30 meV per atom above another structure of this formula, one built by analogy with a form of TbNi₃Ga₂, in space group P6/mmm too but with its atoms arranged differently."]}, "run_times": {"this_property": ["Our DFT code, r²SCAN single point with density of states (6 atoms, 576 k-points, 3,825-point k-mesh for the density of states): 46 s on 4 vCPUs (Intel Xeon)."]}}